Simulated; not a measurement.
{"reaction": "GeMe3(NHEt) → GeHMe3 + HN=CHMe", "what": "β-Hydride elimination from NHEt in (ethylamino)trimethylgermane, in the gas", "ligands": {"Me": "methyl", "NHEt": "ethylamido"}, "about": "Each species is calculated as one uncharged molecule in vacuum, in its lowest form found, whatever its form in a real solid, liquid or vapour. Molecules are chosen to fill series, and some have never been made.", "series": ["β-Hydride elimination from NHEt in MMe3(NHEt), in the gas", "β-Hydride elimination from X in GeMe3X, in the gas"], "method": {"program": "The DFT code, in Gaussian basis sets, with all electrons and scalar relativity (X2C).", "structures": "Shapes, conformers and spins were searched with the learned potential OrbMol-v2. The lowest few of each spin were then relaxed in PBE0-D3(BJ), which also gave the harmonic vibrations. That used x2c-TZVPPall on C and H, and the energies' basis on other atoms.", "energies": "Single points on those structures, each with a search for lower electronic states, in x2c-TZVPPall (quadruple zeta from K on) with added diffuse functions, and with no counterpoise correction. Open shells are unrestricted, and so is a singlet where that lowers it. Each species has the spin that is lowest in ωB97M-V, which is the main method. ωB97M(2) is a double hybrid.", "CCSD(T)": "On restricted Hartree–Fock orbitals, in x2c-TZVPPall, plus MP2's change on going to x2c-QZVPPall with added diffuse functions. Hf to Hg instead have cc-pwCVTZ-PP and cc-pwCVQZ-PP, with core potentials. The valence is correlated, with any shells just under it, and the rest is frozen. It isn't extrapolated to a complete basis.", "thermal_terms": "An ideal gas at 1 bar, of rigid rotors with PBE0-D3(BJ)'s unscaled harmonic vibrations. The entropy of modes under about 100 cm⁻¹ is damped by Grimme's formula. Only one conformer counts, so entropies and free energies of floppy molecules are rough. All the methods share these terms, and the spin–orbit shift.", "charges_and_bond_orders": "Intrinsic charges and spin populations come from the DFT code's own form of intrinsic atomic orbitals, and bond orders are Wiberg–Mayer indices in similar orbitals.", "spin_orbit_coupling": "Only degenerate radicals' first-order lowering is counted, from their PBE0 orbitals, or for a free atom from the DFT code's built-in PBE atom."}, "check_against_measurements": "This kind of step is unchecked, as the check had no such case. On 16 measured enthalpies of reductive elimination (of H2, CH4, SiH4 or a halogen, mostly from groups 13 and 14), ωB97M-V is off by a mean of 11 kJ/mol (3.7%), and passes the marks that were set beforehand.", "check_of_the_search": "Of 139 random reactions that were searched again, with 2.5 times the effort and other random starts, 0 of 263 species and 2 of 32 saddles came out over 4 kJ/mol lower. The largest fall in a barrier was 41 kJ/mol (13%). The reaction enthalpies moved by a mean of 0.1 kJ/mol (0.04%). That leaves out 1 whose repeat hadn't ended.", "products_less_reactants": {"enthalpy_at_298_K_kJ_per_mol": {"ωB97M-V": 97.4, "PBE0-D3(BJ)": 105.1, "r²SCAN-D4": 98.0, "ωB97M(2)": 99.7, "CCSD(T)": 98.1}, "agreement": "The 5 values agree on its sign. They span 8 kJ/mol, or 8% of ωB97M-V's.", "its_parts_kJ_per_mol": {"ωB97M-V electronic energy": 112.7, "spin–orbit shift": 0.0, "PBE0-D3(BJ) zero-point energy": -16.0, "heating to 298 K": 0.6}, "PBE0-D3(BJ)_entropy_at_298_K_J_per_mol_K": 154, "ωB97M-V_Gibbs_energy_at_1_bar_kJ_per_mol": {"298 K": 51, "500 K": 18, "700 K": -15}, "D3(BJ)_dispersion's_part_of_PBE0's_value_kJ_per_mol": 12.2}, "barrier": {"path": "One step, in the reactant's spin, in which a hydrogen moves from the ligand's β carbon to the centre, through a four-membered ring. No other mechanism was searched, and one may be faster.", "search": "It's the lowest found in 16 tries with the learned potential OrbMol-v2, refined in PBE0-D3(BJ). It was followed downhill to both sides in PBE0-D3(BJ) too.", "check_against_measurements": "This reaction counts as unchecked, as the check had too few cases like it. A check on 9 measured activation energies (of β-hydride elimination from alkyls of B, Al and Ga, and of the decay of SiH4, Si2H6 and GeH4) missed its marks, as only 5 gave a saddle in PBE0. With ωB97M-V added for such saddles, 9 of the same cases give one, and ωB97M-V is off by a mean of 10 kJ/mol (6.3%), and most on Si2H6, whose saddle lies under its products. Its changes between like molecules are 83% off, and too few are clear for a verdict.", "from_the_separate_reactants_to_the_saddle_without_tunnelling": {"enthalpy_at_298_K_kJ_per_mol": {"ωB97M-V": 302.0, "PBE0-D3(BJ)": 293.0, "r²SCAN-D4": 283.2, "ωB97M(2)": 307.4, "CCSD(T)": 308.0}, "agreement": "The 5 values agree on its sign. They span 25 kJ/mol, or 8% of ωB97M-V's.", "its_parts_kJ_per_mol": {"ωB97M-V electronic energy": 318.4, "spin–orbit shift": 0.0, "PBE0-D3(BJ) zero-point energy": -14.6, "heating to 298 K": -1.8}, "PBE0-D3(BJ)_entropy_at_298_K_J_per_mol_K": -16, "ωB97M-V_Gibbs_energy_at_1_bar_kJ_per_mol": {"298 K": 307, "500 K": 308, "700 K": 310}, "D3(BJ)_dispersion's_part_of_PBE0's_value_kJ_per_mol": -2.6}, "saddle_in_PBE0-D3(BJ)": {"imaginary_wavenumber_cm⁻¹": 748, "breaking": [{"bond": "C–H", "length_Å": 1.375, "order": 0.45}, {"bond": "Ge–N", "length_Å": 2.313, "order": 0.24}], "forming": [{"bond": "Ge–H", "length_Å": 1.758, "order": 0.33}], "moving_hydrogen's_intrinsic_charge_e": -0.06, "centre's_intrinsic_charge_e": 1.13, "atoms_Å": "Ge 0.000 0.000 0.000; C -1.919 0.262 -0.038; H -2.332 -0.031 0.927; H -2.368 -0.354 -0.819; H -2.135 1.316 -0.190; C 1.279 1.119 -0.932; H 1.501 0.675 -1.904; H 2.204 1.170 -0.356; H 0.883 2.125 -1.056; C 0.278 -1.847 -0.696; H -0.297 -2.567 -0.112; H -0.063 -1.893 -1.735; H 1.333 -2.124 -0.660; C 1.592 0.410 3.229; C 0.378 0.465 2.336; N 0.028 1.598 1.672; H 2.475 0.780 2.706; H 1.401 1.071 4.080; H 1.793 -0.596 3.602; H -0.474 -0.075 2.764; H 0.731 -0.565 1.496; H 0.853 2.174 1.535"}}, "rates": {"method": "Transition-state theory for this one path, with no tunnelling or recrossing. It's capped where the step or its reverse would outrun the collisions of hard spheres 5 Å across. It's the forward rate alone, in the high-pressure limit, so a small molecule at a reactor's pressure can be far slower, and a surface far faster. The rates aren't checked against measurements, and an error of 10 kJ/mol changes one 8-fold at 300 °C. The methods share their entropies, whose error can be tenfold too, and isn't in the spread.", "200 °C": {"log10_of_the_rate_per_s": {"ωB97M-V": -21.0, "PBE0-D3(BJ)": -20.0, "r²SCAN-D4": -19.0, "ωB97M(2)": -21.6, "CCSD(T)": -21.7}, "spread_across_methods_in_powers_of_ten": 2.7, "in_ωB97M-V": {"set_by": "the saddle", "ΔH_kJ_per_mol": 302, "log10_of_the_prefactor_of_exp(−ΔH/RT)_per_s": 12.3}}, "300 °C": {"log10_of_the_rate_per_s": {"ωB97M-V": -15.1, "PBE0-D3(BJ)": -14.3, "r²SCAN-D4": -13.4, "ωB97M(2)": -15.6, "CCSD(T)": -15.6}, "spread_across_methods_in_powers_of_ten": 2.3, "in_ωB97M-V": {"set_by": "the saddle", "ΔH_kJ_per_mol": 302, "log10_of_the_prefactor_of_exp(−ΔH/RT)_per_s": 12.4}}, "400 °C": {"log10_of_the_rate_per_s": {"ωB97M-V": -10.9, "PBE0-D3(BJ)": -10.2, "r²SCAN-D4": -9.4, "ωB97M(2)": -11.3, "CCSD(T)": -11.3}, "spread_across_methods_in_powers_of_ten": 1.9, "in_ωB97M-V": {"set_by": "the saddle", "ΔH_kJ_per_mol": 301, "log10_of_the_prefactor_of_exp(−ΔH/RT)_per_s": 12.5}}}, "species": [{"species": "GeMe3(NHEt)", "name": "(ethylamino)trimethylgermane", "formula": "C5H15GeN", "spin": "singlet", "starts_relaxed": {"by the learned potential": 32, "by DFT, until clearly higher": 3}, "in_PBE0-D3(BJ)": {"bonds_to_the_centre": [{"ligand": "Me", "count": 2, "distances_Å": {"Ge–C": 1.944}, "bond_order": 0.91, "relaxed_force_constant_N_per_m": 264, "ligand's_intrinsic_charge_e": -0.25}, {"ligand": "Me", "count": 1, "distances_Å": {"Ge–C": 1.955}, "bond_order": 0.86, "relaxed_force_constant_N_per_m": 249, "ligand's_intrinsic_charge_e": -0.27}, {"ligand": "NHEt", "count": 1, "distances_Å": {"Ge–N": 1.846}, "bond_order": 0.86, "relaxed_force_constant_N_per_m": 307, "ligand's_intrinsic_charge_e": -0.35}], "angles_degrees": {"C–Ge–C": [110, 111, 112], "C–Ge–N": [106, 107, 112]}, "centre's_charge_e": {"intrinsic": 1.12, "Bader": 1.76}, "dipole_moment_D": 0.77, "highest_filled_level_eV": -6.25, "orbital_gap_eV": 5.97, "zero_point_energy_kJ_per_mol": 504.9, "entropy_at_298_K_J_per_mol_K": 456, "strongest_harmonic_infrared_bands_[cm⁻¹,km/mol]": [[552, 62], [836, 148], [1154, 88], [2953, 72], [3144, 43]], "atoms_Å": "Ge 0.000 0.000 0.000; C -1.848 0.427 -0.428; H -2.522 -0.147 0.209; H -2.062 0.187 -1.470; H -2.043 1.489 -0.274; C 1.225 1.045 -1.109; H 1.107 0.780 -2.161; H 2.260 0.853 -0.822; H 1.027 2.112 -0.997; C 0.375 -1.896 -0.221; H -0.285 -2.482 0.419; H 0.218 -2.195 -1.258; H 1.408 -2.121 0.045; C 1.447 0.365 3.908; C 1.518 0.300 2.394; N 0.200 0.379 1.796; H 1.009 1.312 4.234; H 0.825 -0.443 4.296; H 2.442 0.288 4.354; H 1.967 -0.654 2.099; H 2.205 1.083 2.034; H -0.270 1.233 2.067"}}, {"species": "GeHMe3", "name": "trimethylgermane", "formula": "C3H10Ge", "spin": "singlet", "starts_relaxed": {"by the learned potential": 16, "by DFT, until clearly higher": 1}, "in_PBE0-D3(BJ)": {"bonds_to_the_centre": [{"ligand": "H", "count": 1, "distances_Å": {"Ge–H": 1.539}, "bond_order": 0.93, "relaxed_force_constant_N_per_m": 255, "ligand's_intrinsic_charge_e": -0.12}, {"ligand": "Me", "count": 3, "distances_Å": {"Ge–C": 1.95}, "bond_order": 0.93, "relaxed_force_constant_N_per_m": 259, "ligand's_intrinsic_charge_e": -0.25}], "angles_degrees": {"C–Ge–C": [110], "C–Ge–H": [109]}, "centre's_charge_e": {"intrinsic": 0.86, "Bader": 1.55}, "dipole_moment_D": 0.51, "highest_filled_level_eV": -8.25, "orbital_gap_eV": 8.06, "zero_point_energy_kJ_per_mol": 308.7, "entropy_at_298_K_J_per_mol_K": 348, "strongest_harmonic_infrared_bands_[cm⁻¹,km/mol]": [[601, 93], [845, 185], [863, 59], [2094, 179], [3147, 56]], "atoms_Å": "Ge 0.000 0.000 0.000; H 0.802 0.991 -0.862; C -1.352 0.980 1.007; H -0.884 1.719 1.659; H -1.932 0.293 1.624; H -2.035 1.498 0.332; C -0.859 -1.306 -1.164; H -1.434 -2.017 -0.569; H -0.113 -1.858 -1.738; H -1.536 -0.812 -1.862; C 1.216 -0.905 1.227; H 0.664 -1.613 1.847; H 1.983 -1.451 0.678; H 1.708 -0.184 1.881"}}, {"species": "HN=CHMe", "name": "ethanimine", "formula": "C2H5N", "smiles": "CC=N", "spin": "singlet"}], "run_times": ["search over shapes, conformers and spins, with the learned potential OrbMol-v2, 3 runs (8 to 22 atoms): 26 to 158 s each on 4 vCPUs (AMD EPYC).", "PBE0-D3(BJ) relaxations and vibrations, in the DFT code (22 atoms): 289 s on 8 vCPUs (AMD EPYC).", "single points in four functionals, with PBE0's charges and bond orders, in the DFT code, 2 runs (22 atoms): 130 to 140 s each on 8 vCPUs (AMD EPYC).", "PBE0-D3(BJ) relaxations and vibrations, in the DFT code, 2 runs (8 to 14 atoms): 80 to 91 s each on 4 vCPUs (AMD EPYC).", "single points in four functionals, with PBE0's charges and bond orders, in the DFT code, 2 runs (8 to 14 atoms): 29 to 69 s each on 4 vCPUs (AMD EPYC).", "CCSD(T) in a triple-zeta basis, and MP2 in a quadruple-zeta one, in the DFT code, 2 runs (22 atoms): 296 to 308 s each on 32 vCPUs (AMD EPYC).", "CCSD(T) in a triple-zeta basis, and MP2 in a quadruple-zeta one, in the DFT code (14 atoms): 48 s on 16 vCPUs (AMD EPYC).", "CCSD(T) in a triple-zeta basis, and MP2 in a quadruple-zeta one, in the DFT code (8 atoms): 14 s on 8 vCPUs (AMD EPYC).", "search for the saddle point, with the learned potential OrbMol-v2 (22 atoms): 382 s on 4 vCPUs (AMD EPYC).", "PBE0-D3(BJ) saddle search and vibrations, in the DFT code (22 atoms): 525 s on 8 vCPUs (AMD EPYC)."]}